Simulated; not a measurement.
{"formula": "Ca2CuZn2P3", "space_group": "P6_3/mmc", "property": "large polarons", "method": {"name": "r²SCAN, by Fröhlich's model and Feynman's solution of it, from the band masses, the Born charges and the vibrations at Γ", "program": "dft", "known_error": "In our tests on six simple semiconductors and halides, the electrons' coupling lay within 20% of the value that follows from measurements in five (listed by Devreese, arXiv:cond-mat/0004497) and was half of it in CuCl (whose measured phonon we took from memory), and holes, edges of d or f bands and compounds of Pb, Bi or Po weren't tested."}, "notes": ["Masses are in electron masses, at the polar phonons' energy from each band edge, and α is the Fröhlich coupling. The model leaves out short-range forces, which can trap a carrier whatever its α."], "caution": "Some of these results are doubtful; see the notes after them.", "values": {"electron_frohlich_coupling": 0.561, "electron_polaron_binding_meV": 21, "electron_polaron_mass_m_e": 0.56, "hole_frohlich_coupling": 0.465, "hole_polaron_binding_meV": 18, "hole_polaron_mass_m_e": 0.35, "mean_longitudinal_polar_phonon_meV": 38}, "structure": {"cell": {"a": 4.015, "c": 21.465}, "sites": [["Ca", "4e", 0, 0, 0.1586], ["Cu", "2c", "1/3", "2/3", 0.25], ["Zn", "4f", "1/3", "2/3", 0.5424], ["P", "2d", "1/3", "2/3", 0.75], ["P", "4f", "1/3", "2/3", 0.0749]], "relaxed_in": "r²SCAN", "starting_structure": "a measured one from the Crystallography Open Database"}, "ground_state": {"method": "r²SCAN", "program": "dft", "energy_above_hull_meV_per_atom": 0, "magnetic_order": "none"}, "notes_on_the_results": {"notes": ["ε∞ is 10.30 and ε₀ is 17.7, and 1/ε∞ − 1/ε₀, as a mean over directions, is 0.0404. The longitudinal polar modes that screen most lie between 30 and 42 meV.", "Electrons, at M: the conductivity mass is 0.50, and α uses ⟨√m⟩² = 0.55. Summed over the polar modes, α is 0.56, and with a mean phonon of 38 meV the length √(ħ/2mω) is 13.5 Å. The polaron is bound by 21.4 meV, and its mass is 0.56. With the band's anisotropy, the coupling is taken to add to the polaron's mass as α = 0.66 would in a round band. By direction and band, the masses run from about 0.32 to 1.1 or more, so one mass stands for them only roughly.", "Holes, at Γ: the conductivity mass is 0.32, and α uses ⟨√m⟩² = 0.34, over 2 bands. Summed over the polar modes, α is 0.46, and with a mean phonon of 38 meV the length √(ħ/2mω) is 17.3 Å. The polaron is bound by 17.7 meV, and its mass is 0.35. With the band's anisotropy, the coupling is taken to add to the polaron's mass as α = 0.55 would in a round band. By direction and band, the masses run from about 0.11 to 1.9 or more, so one mass stands for them only roughly.", "With so narrow a calculated gap, ε∞ and a light band's mass can be far off, and the polarons' values with them.", "The remaining notes are on the crystal's structure and ground state.", "In r²SCAN, a gap as narrow as this crystal's is often half the real one, or less."]}, "run_times": {"this_property": ["r²SCAN DFPT Γ-point phonons, permittivity and Born charges with their ground state (16 atoms, 162 k-points, 162-point k-mesh for the density and further k-points of its own for the field's response): 1.8 min on 16 vCPUs (AMD EPYC).", "r²SCAN single point with band energies, 2 runs (16 atoms, 128 k-points): 9 s (bands at 49 k-points) and 11 s (bands at 42 k-points) on 16 vCPUs (AMD EPYC).", "Together these used 35 vCPU-minutes."]}}